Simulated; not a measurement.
{"formula": "PtAs2", "space_group": "Pa-3", "property": "doping limits", "method": {"name": "r²SCAN supercells of the charged native defects, at one k-point, corrected for their size, and set against HSE06's band edges", "program": "VASP 6.6.1, with our DFT code for the band edges and the permittivity, and pydefect 0.10.1 for the correction", "known_error": "Where two crystals' limits differed by 0.75 eV or more, the one with the lower value had reached the higher measured carrier density in 26 of 26 p-type pairs, mostly against three oxides, and 36 of 47 n-type ones, and in wide gaps the limits can be too hopeful by 0.7 eV or more."}, "notes": ["A limit is the Fermi level at which the first of these native defects costs nothing, and says nothing of whether a dopant dissolves or is shallow."], "caution": "The crystal's structure or ground state is in some doubt; see the notes after the results.", "values": {"host_band_gap_eV": 0.61, "p_type_limit_above_valence_band_eV": -1.23, "n_type_limit_below_conduction_band_eV": -1.09, "growth_for_these_limits": "the best for each doping"}, "structure": {"cell": {"a": 6.009}, "sites": [["Pt", "4a", 0, 0, 0], ["As", "8c", 0.384, 0.384, 0.384]], "relaxed_in": "r²SCAN", "starting_structure": "a measured one from the Crystallography Open Database"}, "ground_state": {"method": "r²SCAN", "program": "our DFT code", "energy_above_hull_meV_per_atom": 0, "magnetic_order": "none"}, "notes_on_the_results": {"notes": ["The limits are from vacancies of Pt and As; the vacancy of a whole As₂ group; interstitial Pt and As; the antisites Pt on As and As on Pt. Net charges are in brackets, with any spin. The elements' usual charges are no guide here, so each is taken with its electrons paired at growing charges of both signs, up to one that is too great for it, and beyond 4 only as far as its ions' full charges lead. Unpaired electrons are tried where one of those states has a level for them. A listed state needn't be the defect's stable one anywhere in the gap, and at a high charge may include carriers that the host traps beside it. A defect that rebuilds its bonds in a way that wasn't calculated may cost less, which would make a limit too hopeful. No group was calculated as an interstitial. The supercell has 48 atoms, and its images lie 10.4 Å apart. There, at one mean-value k-point, away from Γ, VASP relaxed 83 defect structures with PBEsol, and then, with r²SCAN, each defect's best at each charge that it held. A relaxation stops, often at its first step in the second functional, once it is predicted to gain under 4 meV more in the first or 8 meV in the second, and that gain is counted. One that runs out of steps may have up to 50 meV left. The size correction (after Kumagai and Oba) uses a static permittivity of 27.", "Aligned by the mean electrostatic potential, HSE06's valence-band top lies 0.13 eV below r²SCAN's, and its conduction-band bottom 0.13 eV above r²SCAN's, whose gap is 0.35 eV with the supercell's settings. These values leave out spin–orbit coupling, which widens the ground state's gap by 0.02 eV. The chemical potentials are bounded by the crystal's competing phases, calculated in our DFT code with r²SCAN at 0 K. Any lower form of its own formula is ignored.", "p-type limit: −1.23 eV, counted from the valence-band top into the gap, and so inside the band. Only with the Fermi level there would Pt on As (+) and As on Pt (3+) cost nothing. This is in the growth that favours p-type doping most, with chemical potentials, counted from the elements at 0 K, of −0.30 eV for Pt and −0.74 eV for As.", "In that growth, with the Fermi level at the valence-band top, the formation energies, in the order in which the donors would pin it, are 1.23 eV for Pt on As (+), 3.68 eV for As on Pt (3+), 5.46 eV for interstitial Pt (4+), 5.67 eV for interstitial As (4+, spin 1/2), 4.57 eV for interstitial Pt (3+, spin 1/2), 3.19 eV for As on Pt (2+, spin 1/2), 5.20 eV for interstitial As (3+), 4.24 eV for interstitial Pt (2+), 2.61 eV for the As vacancy (+), 5.57 eV for interstitial As (2+, spin 1/2), 2.86 eV for As on Pt (+), 4.58 eV for interstitial Pt (+, spin 1/2) and 5.81 eV for interstitial As (+). Where a defect costs more at a greater charge, by these energies it never takes that charge with the Fermi level in the gap. Pt on As (+) has 1 As at 2.34 Å and 3 Pt at 2.60 Å, where As had 1 As at 2.42 Å and 3 Pt at 2.51 Å.", "n-type limit: −1.09 eV, counted from the conduction-band bottom into the gap, and so inside the band. Only with the Fermi level there would the Pt vacancy (4−) and Pt on As (3−) cost nothing. This is in the growth that favours n-type doping most, with chemical potentials, counted from the elements at 0 K, of −0.27 eV for Pt and −0.75 eV for As.", "In that growth, with the Fermi level at the conduction-band bottom, the formation energies, in the order in which the acceptors would pin it, are 4.37 eV for the Pt vacancy (4−), 3.28 eV for Pt on As (3−), 2.65 eV for Pt on As (2−, spin 1/2), 4.49 eV for the Pt vacancy (3−, spin 1/2), 3.24 eV for the As₂ vacancy (2−), 2.16 eV for Pt on As (−), 4.75 eV for the Pt vacancy (2−), 2.47 eV for the As vacancy (−), 5.05 eV for interstitial Pt (2−), 3.75 eV for As on Pt (−), 4.73 eV for interstitial Pt (−, spin 1/2), 5.12 eV for the Pt vacancy (−, spin 1/2) and 7.05 eV for interstitial As (−). Where a defect costs more at a greater charge, by these energies it never takes that charge with the Fermi level in the gap. Around the Pt vacancy (4−), its 6 nearest As (at first 2.51 Å away) move about 0.1 Å inwards.", "The Pt vacancy (2+), the Pt vacancy (+), the As vacancy (3+), the As vacancy (2+), the As₂ vacancy (2+), the As₂ vacancy (+), Pt on As (3+) and Pt on As (2+) are left out, since each doesn't hold that charge here, and takes electrons from the valence band or from distant atoms. The As vacancy (3−), the As vacancy (2−), the As₂ vacancy (4−), the As₂ vacancy (3−), interstitial Pt (4−), interstitial Pt (3−), interstitial As (3−), interstitial As (2−), As on Pt (3−) and As on Pt (2−) are left out, since each doesn't hold that charge here, and gives electrons to the conduction band or to distant atoms. Whether a defect holds a charge was tested only in PBEsol or r²SCAN, so a state that is left out might be held with the Fermi level between r²SCAN's band edge and HSE06's. Both limits lie beyond r²SCAN's own band edges, so such a state could pin the Fermi level sooner. A hole or an electron in a wide orbital that is made of a band's own states is taken to move with that band's edge from r²SCAN to HSE06. The formation energies above include that change, which is 0.26 eV for the As vacancy (+), 0.52 eV for interstitial Pt (4+), 0.13 eV for interstitial Pt (3+, spin 1/2), 0.13 eV for interstitial As (4+, spin 1/2), 0.26 eV for As on Pt (3+), 0.13 eV for As on Pt (2+, spin 1/2), 0.26 eV for the Pt vacancy (2−), 0.39 eV for the Pt vacancy (−, spin 1/2), 0.13 eV for the Pt vacancy (3−, spin 1/2), 0.25 eV for interstitial Pt (2−), 0.13 eV for interstitial Pt (−, spin 1/2), 0.25 eV for interstitial As (−), 0.25 eV for Pt on As (−), 0.51 eV for Pt on As (3−), 0.38 eV for Pt on As (2−, spin 1/2) and 0.25 eV for As on Pt (−). Far inside a band, a charge state that wasn't calculated can form first. So may one that the defect doesn't hold at the band's edge. Such a limit can therefore be too hopeful, by up to about 1 eV.", "The remaining notes are on the crystal's structure and ground state.", "In r²SCAN, a gap as narrow as this crystal's is often half the real one, or less."]}, "run_times": {"this_property": ["Our DFT code, r²SCAN single point (12 atoms, 54 k-points): 7 s on 4 vCPUs (AMD EPYC).", "Our DFT code, HSE06 single point with band energies (12 atoms, 5×5×5 k-mesh, bands at 3 k-points): 2.0 min on 16 vCPUs (AMD EPYC).", "Our DFT code, r²SCAN single point with band energies (12 atoms, 5×5×5 k-mesh, bands at 4 k-points): 7 s on 4 vCPUs (AMD EPYC).", "Our DFT code, r²SCAN DFPT Γ-point phonons, permittivity and Born charges with their ground state (12 atoms, 5×5×5 k-mesh, further k-points of its own for the field's response): 61 s on 16 vCPUs (Intel Xeon).", "pydefect, finite-size charge corrections, 113 runs: 2 to 3 s each on 4 vCPUs (AMD EPYC), summing to 3.8 min.", "Its runs, timed or not, include those on the perfect crystal, and any on an element, but not those behind its hull of competing phases."]}}